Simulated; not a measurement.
{"formula": "RbScSnCl6", "space_group": "P312", "property": "electric field gradients and quadrupole couplings", "method": {"name": "r²SCAN+rVV10", "program": "dft", "known_error": "In our tests on 74 crystals, 83 quadrupole couplings of various elements lay typically 10% from the measured ones, and within 25% four times in five, though small ones can be far off."}, "notes": ["The gradients are for atoms at rest. Vzz is the tensor's principal value of largest size. A coupling is the size of eQVzz/h, for the isotope's tabulated quadrupole moment Q (Stone, IAEA, INDC(NDS)-0833, 2021).", "Spin–orbit coupling is left out, which can move the gradients at and beside Sn. In our tests it moved some heavy elements' by next to nothing, and Bi's in Bi₂Se₃ by over half.", "The remaining notes are on the crystal's structure and ground state.", "The gap of a halide in r²SCAN+rVV10 is typically 25 to 35% too narrow, by our tests."], "structure": {"cell": {"a": 7.024, "c": 6.703}, "sites": [["Rb", "1a", 0, 0, 0], ["Sc", "1d", "1/3", "2/3", 0.5], ["Sn", "1f", "2/3", "1/3", 0.5], ["Cl", "6l", 0.0348, 0.3887, 0.2827]], "relaxed_in": "r²SCAN+rVV10", "starting_structure": "a calculated one from the Alexandria database"}, "values": {"sites": {"Rb": {"Vzz_1e21_V_per_m2": -0.62, "asymmetry": 0.0, "isotope": "87Rb", "quadrupole_coupling_size_MHz": 2.01, "highest_NQR_line_MHz": 1.01}, "Sc": {"Vzz_1e21_V_per_m2": -0.158, "asymmetry": 0.0, "isotope": "45Sc", "quadrupole_coupling_size_MHz": 0.841, "highest_NQR_line_MHz": 0.18}, "Sn": {"Vzz_1e21_V_per_m2": 2.17, "asymmetry": 0.0}, "Cl": {"Vzz_1e21_V_per_m2": -5.5, "asymmetry": 0.53, "Vzz_axis": "at 89° to its shortest bond (to Sc)", "isotope": "35Cl", "quadrupole_coupling_size_MHz": 10.9, "highest_NQR_line_MHz": 5.68}}}, "ground_state": {"method": "r²SCAN+rVV10", "program": "dft", "energy_above_hull_meV_per_atom": 44, "magnetic_order": "none"}, "notes_on_the_results": {"notes": ["By Löwdin's projections, Cl's p orbital along the axis of Vzz holds 1.91 electrons, and the two across it 1.80 each on average. These counts move charge from anions to cations, so they compare only between sites with like neighbours, and to about 0.03 electron. In our tests an imbalance of under 0.2 electron followed the gradient poorly."]}, "run_times": {"this_property": ["r²SCAN+rVV10 single point with electric field gradients (9 atoms, 150 k-points): 29 s on 4 vCPUs (Intel Xeon).", "r²SCAN+rVV10 single point (9 atoms, 150 k-points): 29 s on 4 vCPUs (Intel Xeon).", "Together these used 3.9 vCPU-minutes."]}}